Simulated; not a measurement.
{"formula": "Y2SnSe4", "space_group": "Fd-3m", "property": "band gap", "method": {"name": "HSE06, without phonons or spin–orbit coupling, but for the values that name the coupling", "program": "dft", "known_error": "In our tests on 150 semiconductors to which it gave 1 to 4 eV, HSE06 missed the measured gap by 0.3 eV on average, and was up to about 1 eV too narrow in ionic ones."}, "notes": ["HSE06's band edges were sought on its k-mesh, at points where the ground state's bands lie at or near their edges, and where its own levels pointed to a narrower gap. So a place that symmetry doesn't fix is usually taken from those bands, and is only rough.", "The change that spin–orbit coupling makes to the gap is from HSE06 made self-consistent with it.", "In our tests on 16 gaps under 4 eV, HSE06 with the coupling was 0.2 eV narrower than measured on average, and it can be 1 eV narrower in an ionic crystal.", "Coordinates of k are in the reciprocal axes of the conventional cell."], "values": {"band_gap_eV": 1.74, "gap_type": "indirect, but nearly direct", "valence_top_at": "W", "conduction_bottom_at": "near k = (1, 0.24, 0.24)", "least_direct_gap_eV": 1.75, "least_direct_gap_at": "near k = (1, 0.24, 0.24)", "band_gap_with_spin_orbit_eV": 1.66, "gap_type_with_spin_orbit": "direct, or nearly so", "least_direct_gap_with_spin_orbit_eV": 1.66}, "structure": {"origin_choice": 2, "cell": {"a": 11.976}, "sites": [["Y", "16c", 0, 0, 0], ["Sn", "8b", 0.375, 0.375, 0.375], ["Se", "32e", 0.2386, 0.2386, 0.2386]], "relaxed_in": "r²SCAN+rVV10", "starting_structure": "a calculated one from the Open Quantum Materials Database"}, "ground_state": {"method": "r²SCAN+rVV10", "program": "dft", "energy_above_hull_meV_per_atom": 84, "band_gap_eV": 1.37, "band_gap_with_spin_orbit_eV": 1.34, "magnetic_order": "none"}, "notes_on_the_results": {"notes": ["At their nearest, the two edges' k-points lie 0.19 Å⁻¹ apart."]}, "run_times": {"this_property": ["HSE06 single point with band energies, 2 runs (14 atoms, bands at 2 k-points): 17 s (2×2×2 k-mesh) and 59 s (4×4×4 k-mesh) on 16 vCPUs (AMD EPYC).", "HSE06+SOC single point with band energies (14 atoms, 2×2×2 k-mesh, bands at 2 k-points): 42 s on 32 vCPUs (AMD EPYC).", "Together these used 43 vCPU-minutes."]}}